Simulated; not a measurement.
{"formula": "Sr2InAl", "space_group": "P4/mmm", "property": "orbital make-up of the electronic states", "method": {"name": "r²SCAN, with Löwdin's projections of the states", "program": "our DFT code", "known_error": "In our tests on 61 crystals, our DFT code and VASP agreed within 0.05 eV on a centre and 1 point on a share nine times in ten, but another choice of orbitals often changes a share by 10 to 60% of itself, and typically moves a centre by 0.1 eV, or by 0.3 for an early metal's d and 0.7 for a metal's p."}, "notes": ["Our DFT code projects the states on free atoms' orbitals, made orthogonal by Löwdin's method, and our own script averages over energy, so counts and shares are approximate.", "A shell's centre is the mean energy of the middle 80% of its filled states, over all its element's atoms, and its marks are the means around their 10% and 90% points. Its count includes its share of the bonds, so a formally empty shell has one too.", "Energies are from the Fermi level, and states are counted down to −17 eV. A shell may have gaps between its marks, so its centre is a mean and needn't be a level. Weight in a distant band can pull a mark far out, and the centre too.", "Densities of states are of both spins, and are converged to about 5%, except beside narrow peaks and in dips. Those at the Fermi level are averaged over about 0.1 eV, so beside a steep edge they take in its tail.", "The rest of the states lies in shells that aren't named, such as most elements' outer s, or in no orbital, as between the atoms. Most metals' empty p shells aren't projected on, so their neighbours' counts and shares take in part of that weight.", "The empty d shell of Sr is projected on for the shares, and not for the counts.", "The d shell of Sr is wide enough to take in part of the neighbours' states, so its weight at the Fermi level can be too high.", "These states are calculated without spin–orbit coupling, which would split In 5p."], "values": {"filled_shells": {"In 5s": {"electrons_per_atom": 1.6, "centre_eV": -5.18, "lower_mark_eV": -6.2, "upper_mark_eV": -3.0}, "In 5p": {"electrons_per_atom": 2.7, "centre_eV": -1.21, "lower_mark_eV": -3.4, "upper_mark_eV": -0.3}, "Al 3p": {"electrons_per_atom": 2.6, "centre_eV": -1.15, "lower_mark_eV": -3.0, "upper_mark_eV": -0.3}}, "states_at_the_fermi_level_per_eV_per_atom": 0.52, "mean_states_per_eV_per_atom_in_ranges_from_the_fermi_level": {"−1.5 to 0 eV": 0.77, "−0.3 to 0 eV": 0.54, "0 to 0.3 eV": 0.5, "0 to 1.5 eV": 0.51}, "shares_at_the_fermi_level_percent": {"Sr 4d": 37, "Al 3p": 28, "In 5p": 27, "In 5s": 2, "the rest": 6}, "states_at_the_fermi_level_per_eV_per_atom_of_its_element": {"Sr 4d": 0.38, "In 5s": 0.043, "In 5p": 0.55, "Al 3p": 0.59}}, "structure": {"cell": {"a": 3.996, "c": 8.048}, "sites": [["Sr", "2g", 0, 0, 0.2568], ["In", "1c", 0.5, 0.5, 0], ["Al", "1d", 0.5, 0.5, 0.5]], "relaxed_in": "r²SCAN", "starting_structure": "a calculated one from the Alexandria database"}, "ground_state": {"method": "r²SCAN", "program": "our DFT code", "energy_above_hull_meV_per_atom": 102, "magnetic_order": "none"}, "notes_on_the_results": {"notes": ["Within 1.5 eV of the Fermi level the density of states, per eV and atom and averaged over about 0.1 eV, is highest (1.22) at −1.25 eV. It stays above half of that from −1.53 to −0.38 eV, which reaches beyond those 1.5 eV. Within 1.5 eV of the Fermi level it is lowest (0.47) at +0.35 eV."]}, "run_times": {"this_property": ["Our DFT code, r²SCAN single point with density of states, 2 runs (4 atoms, 405 k-points, 2,312-point k-mesh for the density of states): 29 to 42 s each on 4 vCPUs (Intel Xeon).", "Of these, the runs added for the analysis of the shells (methods run: r²SCAN) used 1.9 vCPU-minutes.", "Of these, the runs added for the analysis of the Fermi level (methods run: r²SCAN) used 2.8 vCPU-minutes.", "A calculation may also rest on runs that weren't added for it."]}}